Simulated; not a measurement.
{"formula": "NbSbO4", "space_group": "Pna2_1", "property": "the electronic and static permittivities, Born charges and optical vibrations at Γ", "method": {"name": "the dielectric response, starting from the crystal as relaxed in HSE06", "program": "our DFT code", "run_in": "HSE06", "by_quantity": ["birefringence: HSE06, of the electrons alone, at long wavelengths; in size", "refractive index: HSE06, of the electrons alone, at long wavelengths"], "in_general": "Perturbation theory gives the electronic permittivity and, except in most magnets, the Born charges. Where it can't take the ground state's functional, another stands in. Harmonic vibrations give the ions' part. Against measurements, r²SCAN's electronic permittivity was typically 5% off (HSE06's 2%), at worst 31% high or 66% low, and the top frequency 3%. Across 120 crystals, r²SCAN's static permittivity was typically 4% off below 20, and 21% above. Our DFT code gives the electrons' response and force constants. A repeat uses VASP. Our own scripts take slopes where runs give only forces or Berry phases, impose symmetry and sum rules, find the modes, and apply Gonze and Lee's formulas.", "caveats": ["Our DFT code calculated the response to a field and the vibrations at Γ by perturbation theory in HSE06, for the relaxed crystal. The force constants come from a coarser k-mesh than usual, and are corrected by the change that r²SCAN shows between the two. The field's k-mesh was a little too coarse. So the response is corrected by two thirds of the change that r²SCAN shows from that mesh to a converged one, since HSE06's electronic permittivity changed by about that share in our tests.", "Those differ slightly, which adds to the error of any difference between the runs, and can by itself fail a check."]}, "caution": "Some of these results are doubtful; see the notes after them.", "values": {"electronic_permittivity": 5.06, "static_permittivity": null, "refractive_index": 2.249, "birefringence": 0.044, "lowest_optical_vibration_at_Γ_in_cm⁻¹": 31, "highest_vibration_at_Γ_without_the_longitudinal_shift_in_cm⁻¹": 937, "highest_vibration_at_Γ_with_the_longitudinal_shift_in_cm⁻¹": 939}, "structure": {"cell": {"a": 5.577, "b": 4.976, "c": 11.871}, "sites": [["Nb", "4a", 0.1114, 0.0082, 0], ["Sb", "4a", 0.0229, 0.442, 0.2511], ["O", "4a", 0.0806, 0.721, 0.4438], ["O", "4a", 0.1154, 0.2344, 0.5424], ["O", "4a", 0.1597, 0.835, 0.8399], ["O", "4a", 0.1746, 0.1643, 0.1507]], "relaxed_in": "HSE06", "starting_structure": "a measured one from the Crystallography Open Database"}, "notes_on_the_results": {"notes": ["Our DFT code calculated the response to a field and the vibrations at Γ by perturbation theory in HSE06, for the relaxed crystal. The force constants come from a coarser k-mesh than usual, and are corrected by the change that r²SCAN shows between the two. The field's k-mesh was a little too coarse. So the response is corrected by two thirds of the change that r²SCAN shows from that mesh to a converged one, since HSE06's electronic permittivity changed by about that share in our tests. Uncorrected, its mean is 4.93.", "Electronic permittivity ε∞, with the ions held: 5.19 along a, 4.98 along b and 5.01 along c, with a mean of 5.06. Well below the gap and above the vibrations, the mean gives a refractive index of 2.249, and the birefringence is 0.044.", "Born charges in e, as means over directions: Nb +7.36 (principal values +6.62, +7.32 and +8.14), Sb +4.14 (principal values +3.30, +4.22 and +4.89), O1 −3.03 (principal values −5.65, −2.25 and −1.18), O2 −2.96 (principal values −5.98, −1.62 and −1.26), O3 −2.65 (principal values −3.85, −3.12 and −0.97), O4 −2.87 (principal values −4.80, −2.82 and −0.98). For a shift and a field along c they are +6.75, +4.42, −2.30, −1.66, −3.24 and −3.98.", "The static permittivity is too unsure to count as a result. It rests on a polar vibration so soft, at 31 cm⁻¹, that a small error in the forces would change it by more than a fifth. As calculated, the static permittivity would be 25.5 along a, 30.8 along b and 208 along c, with a mean of 88.2. The polar vibrations' mean frequency, weighted by what each adds and taken over inverse squares, is only roughly 39 cm⁻¹.", "Optical vibrations at Γ, without the longitudinal shift, run from 31 to 937 cm⁻¹, and number 69. The lowest one's kinetic energy is 67% Sb and 24% O, and the highest one's 97% O. With the field that a long polar wave brings, the highest frequency in any direction is 939 cm⁻¹."], "on_the_method": {"caveats": ["The static permittivity is too unsure to count as a result. It rests on a polar vibration so soft, at 31 cm⁻¹, that a small error in the forces would change it by more than a fifth."]}}, "run_times": {"this_calculation": ["Our DFT code, HSE06 DFPT Γ-point phonons with their ground state (24 atoms, 18 k-points): 11 min on 16 vCPUs (AMD EPYC).", "Our DFT code, r²SCAN DFPT Γ-point phonons with their ground state, 2 runs (24 atoms): 48 s (18 k-points) and 2.5 min (24 k-points) on 16 vCPUs (Intel Xeon).", "Our DFT code, HSE06 single point (24 atoms, 8 k-points): 21 s on 16 vCPUs (AMD EPYC).", "Our DFT code, HSE06 DFPT permittivity and Born charges with their ground state (24 atoms, 8 k-points): 7.1 min on 16 vCPUs (AMD EPYC).", "Our DFT code, r²SCAN DFPT permittivity and Born charges with their ground state (24 atoms, 8 k-points): 2.4 min on 4 vCPUs (AMD EPYC).", "Our DFT code, r²SCAN DFPT permittivity and Born charges with their ground state (24 atoms, 24 k-points, 24-point k-mesh for the density and further k-points of its own for the field's response): 23 s on 16 vCPUs (AMD EPYC).", "Together these used 6.0 vCPU-hours."]}}